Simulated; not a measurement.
{"material": "amorphous Al₀.₉Ta₀.₁O₁.₆ on 4H-SiC", "family": "amorphous insulators on GaN and silicon carbide", "design": {"channel": "4H-SiC", "host": "Al", "guest": "Ta", "share": 0.1, "nitrogen": 0}, "what": "one periodic stack of amorphous Al₀.₉Ta₀.₁O₁.₆ and 4H-SiC(0001), with two interfaces", "formula": "Al38Ta4C120H24O79Si120", "method": "Quenched from the melt with the learned potential PET-MAD, and partly relaxed in r²SCAN with the channel's inner planes held. The barriers use this stack's line-up, HSE06 edges for the channel, and dielectric-dependent PBE0 edges for the vibrating glass. The channel is two mirrored halves, whose backs are capped with hydrogen and face each other across a gap.", "check_against_measurements": {"summary": "Barriers for holes were compared with 18 photoemission values from three groups, mostly of simple oxides on GaN. A change of insulator within one group's values was 0.63 eV off, against 1.03 eV for predicting no change, but among the metal oxides alone it was hardly better than predicting no change. Barriers for electrons failed the same check (1.6 eV off, no better than no change), and oxynitrides, the interface's own dipole and the other properties are unchecked.", "properties": {"barrier for holes": {"bar": "missed, with an error in a change of 0.63 eV, where 0.5 was allowed and predicting no change gives 1.03", "least_change_taken_as_resolved": "0.65 eV"}}, "failed": {"barrier for electrons": "an error in a change of 1.63 eV, against a bar of 0.50 and 1.60 for predicting no change"}}, "known_limit": "Against 12 measured cases on GaN and SiC, ten of this method's conduction edges were within about 0.8 eV, as often high as low. MgO's was about 3 eV too low, and that of an oxide of Al and Ti 1.5 eV too high. So a change in the barrier for electrons between insulators was no better than predicting none.", "caveats": ["By our own rule, a cell is partly crystallised if its cations' strongest Bragg peak is over half a perfect crystal's. Glassy ones have 0.15 to 0.4 of it, and some lie between.", "The hybrid's gaps of these glasses can miss those of real films by about 2 eV either way. Silica's is 9.9 eV against a measured 8.9 (Afanas'ev and Stesmans, 2000), and MgO's barriers on GaN are 2.3 eV for holes and 0.1 for electrons, against a measured 1.2 and 2.8 (Supardan and colleagues, 2019)."], "against_photoemission": "This very pair wasn't compared. In the check's Al₂O₃ on 4H-SiC, the insulator's conduction edge over the channel's valence edge is 0.82 eV below one group's measured value, and the barrier for holes is 0.71 eV above one group's measured value. This design may miss by another amount.", "quench_ps": 13.8, "partly_crystallised": false, "strongest_bragg_peak_of_the_cations": 0.281, "barriers_ev": {"electrons": 1.081, "holes": 2.938}, "r2scan_gap_at_one_k_point_ev": 2.252, "largest_force_left_ev_angstrom": 0.122, "structure_from_learned_potential": {"lattice_angstrom": [[9.228, 5.328, 0.0], [-9.228, 5.328, 0.0], [0.0, 0.0, 44.64]], "sites_fractional": [["Si", 0.003, 0.5048, 0.6143], ["Si", 0.1718, 0.8398, 0.6137], ["Si", 0.0026, 0.0043, 0.615], ["Si", 0.1659, 0.3408, 0.613], ["Si", 0.3383, 0.6716, 0.6116], ["Si", 0.3353, 0.1774, 0.6144], ["Si", 0.4971, 0.5007, 0.6147], ["Si", 0.67, 0.8408, 0.6153], ["Si", 0.498, 0.0053, 0.6143], ["Si", 0.6658, 0.3306, 0.6133], ["Si", 0.8354, 0.665, 0.6163], ["Si", 0.8363, 0.1692, 0.6128], ["C", 0.1698, 0.6711, 0.5996], ["C", 0.3338, 0.0073, 0.6], ["C", 0.1664, 0.1723, 0.6001], ["C", 0.3353, 0.5035, 0.5988], ["C", 0.5034, 0.8396, 0.6001], ["C", 0.5028, 0.3392, 0.5995], ["C", 0.6683, 0.6695, 0.6028], ["C", 0.8351, 0.0007, 0.5997], ["C", 0.6665, 0.1656, 0.5993], ["C", 0.8347, 0.5013, 0.6008], ["C", 0.0002, 0.8334, 0.6014], ["C", 0.0005, 0.3389, 0.5994], ["Si", 0.1669, 0.6672, 0.5573], ["Si", 0.3334, 0.0016, 0.5576], ["Si", 0.1664, 0.1675, 0.5578], ["Si", 0.3337, 0.5001, 0.557], ["Si", 0.5011, 0.835, 0.5575], ["Si", 0.5002, 0.3344, 0.5575], ["Si", 0.6673, 0.6671, 0.5585], ["Si", 0.8334, 0.9996, 0.5576], ["Si", 0.6662, 0.166, 0.5574], ["Si", 0.8337, 0.5004, 0.5579], ["Si", 0.9996, 0.8329, 0.5582], ["Si", 0.0, 0.3344, 0.5573], ["C", 0.1667, 0.5, 0.5435], ["C", 0.3333, 0.8333, 0.5435], ["C", 0.1667, 1.0, 0.5435], ["C", 0.3333, 0.3333, 0.5435], ["C", 0.5, 0.6667, 0.5435], ["C", 0.5, 0.1667, 0.5435], ["C", 0.6667, 0.5, 0.5435], ["C", 0.8333, 0.8333, 0.5435], ["C", 0.6667, 1.0, 0.5435], ["C", 0.8333, 0.3333, 0.5435], ["C", 0.0, 0.6667, 0.5435], ["C", 0.0, 0.1667, 0.5435], ["Si", 0.1667, 0.5, 0.5011], ["Si", 0.3333, 0.8333, 0.5011], ["Si", 0.1667, 1.0, 0.5011], ["Si", 0.3333, 0.3333, 0.5011], ["Si", 0.5, 0.6667, 0.5011], ["Si", 0.5, 0.1667, 0.5011], ["Si", 0.6667, 0.5, 0.5011], ["Si", 0.8333, 0.8333, 0.5011], ["Si", 0.6667, 1.0, 0.5011], ["Si", 0.8333, 0.3333, 0.5011], ["Si", 0.0, 0.6667, 0.5011], ["Si", 0.0, 0.1667, 0.5011], ["C", 0.1667, 0.6667, 0.487], ["C", 0.3333, 0.0, 0.487], ["C", 0.1667, 0.1667, 0.487], ["C", 0.3333, 0.5, 0.487], ["C", 0.5, 0.8333, 0.487], ["C", 0.5, 0.3333, 0.487], ["C", 0.6667, 0.6667, 0.487], ["C", 0.8333, 0.0, 0.487], ["C", 0.6667, 0.1667, 0.487], ["C", 0.8333, 0.5, 0.487], ["C", 0.0, 0.8333, 0.487], ["C", 0.0, 0.3333, 0.487], ["Si", 0.1667, 0.6667, 0.4447], ["Si", 0.3333, 0.0, 0.4447], ["Si", 0.1667, 0.1667, 0.4447], ["Si", 0.3333, 0.5, 0.4447], ["Si", 0.5, 0.8333, 0.4447], ["Si", 0.5, 0.3333, 0.4447], ["Si", 0.6667, 0.6667, 0.4447], ["Si", 0.8333, 0.0, 0.4447], ["Si", 0.6667, 0.1667, 0.4447], ["Si", 0.8333, 0.5, 0.4447], ["Si", 0.0, 0.8333, 0.4447], ["Si", 0.0, 0.3333, 0.4447], ["C", 1.0, 0.5, 0.4307], ["C", 0.1667, 0.8333, 0.4307], ["C", 0.0, 0.0, 0.4307], ["C", 0.1667, 0.3333, 0.4307], ["C", 0.3333, 0.6667, 0.4307], ["C", 0.3333, 0.1667, 0.4307], ["C", 0.5, 0.5, 0.4307], ["C", 0.6667, 0.8333, 0.4307], ["C", 0.5, 1.0, 0.4307], ["C", 0.6667, 0.3333, 0.4307], ["C", 0.8333, 0.6667, 0.4307], ["C", 0.8333, 0.1667, 0.4307], ["Si", 1.0, 0.5, 0.3883], ["Si", 0.1667, 0.8333, 0.3883], ["Si", 0.0, 0.0, 0.3883], ["Si", 0.1667, 0.3333, 0.3883], ["Si", 0.3333, 0.6667, 0.3883], ["Si", 0.3333, 0.1667, 0.3883], ["Si", 0.5, 0.5, 0.3883], ["Si", 0.6667, 0.8333, 0.3883], ["Si", 0.5, 1.0, 0.3883], ["Si", 0.6667, 0.3333, 0.3883], ["Si", 0.8333, 0.6667, 0.3883], ["Si", 0.8333, 0.1667, 0.3883], ["C", 0.1667, 0.6667, 0.3741], ["C", 0.3333, 0.0, 0.3741], ["C", 0.1667, 0.1667, 0.3741], ["C", 0.3333, 0.5, 0.3741], ["C", 0.5, 0.8333, 0.3741], ["C", 0.5, 0.3333, 0.3741], ["C", 0.6667, 0.6667, 0.3741], ["C", 0.8333, 0.0, 0.3741], ["C", 0.6667, 0.1667, 0.3741], ["C", 0.8333, 0.5, 0.3741], ["C", 0.0, 0.8333, 0.3741], ["C", 0.0, 0.3333, 0.3741], ["H", 0.1667, 0.6667, 0.3502], ["H", 0.3333, 0.0, 0.3502], ["H", 0.1667, 0.1667, 0.3502], ["H", 0.3333, 0.5, 0.3502], ["H", 0.5, 0.8333, 0.3502], ["H", 0.5, 0.3333, 0.3502], ["H", 0.6667, 0.6667, 0.3502], ["H", 0.8333, 0.0, 0.3502], ["H", 0.6667, 0.1667, 0.3502], ["H", 0.8333, 0.5, 0.3502], ["H", 0.0, 0.8333, 0.3502], ["H", 0.0, 0.3333, 0.3502], ["Si", 0.9985, 0.5025, 0.0004], ["Si", 0.1624, 0.8351, 0.0015], ["Si", 0.9991, 0.0015, 0.9996], ["Si", 0.1685, 0.3397, 0.9988], ["Si", 0.3343, 0.6753, 0.9979], ["Si", 0.3287, 0.1672, 0.9997], ["Si", 0.5018, 0.5045, 0.9994], ["Si", 0.6685, 0.8341, 0.9995], ["Si", 0.497, 0.0007, 0.9993], ["Si", 0.6639, 0.3327, 0.0003], ["Si", 0.8338, 0.6705, 0.9994], ["Si", 0.8344, 0.173, 0.0001], ["C", 0.1651, 0.6688, 0.0139], ["C", 0.3314, 0.0015, 0.0141], ["C", 0.165, 0.1697, 0.0133], ["C", 0.3347, 0.5064, 0.0127], ["C", 0.5018, 0.8372, 0.0132], ["C", 0.4972, 0.3332, 0.0133], ["C", 0.6682, 0.6679, 0.0144], ["C", 0.8344, 0.0046, 0.0133], ["C", 0.664, 0.1665, 0.0139], ["C", 0.8306, 0.5014, 0.0135], ["C", 0.9977, 0.8353, 0.0147], ["C", 0.0016, 0.3378, 0.014], ["Si", 0.1666, 0.6667, 0.0562], ["Si", 0.3332, 0.0003, 0.0564], ["Si", 0.1663, 0.1672, 0.056], ["Si", 0.3336, 0.5017, 0.0556], ["Si", 0.5003, 0.8339, 0.0558], ["Si", 0.4994, 0.3332, 0.0561], ["Si", 0.667, 0.6668, 0.0563], ["Si", 0.8336, 0.0009, 0.0559], ["Si", 0.6659, 0.166, 0.0563], ["Si", 0.8326, 0.5004, 0.0562], ["Si", 0.9993, 0.8335, 0.0567], ["Si", 0.0007, 0.3342, 0.0563], ["C", 0.1667, 0.5, 0.0704], ["C", 0.3333, 0.8333, 0.0704], ["C", 0.1667, 1.0, 0.0704], ["C", 0.3333, 0.3333, 0.0704], ["C", 0.5, 0.6667, 0.0704], ["C", 0.5, 0.1667, 0.0704], ["C", 0.6667, 0.5, 0.0704], ["C", 0.8333, 0.8333, 0.0704], ["C", 0.6667, 1.0, 0.0704], ["C", 0.8333, 0.3333, 0.0704], ["C", 0.0, 0.6667, 0.0704], ["C", 0.0, 0.1667, 0.0704], ["Si", 0.1667, 0.5, 0.1128], ["Si", 0.3333, 0.8333, 0.1128], ["Si", 0.1667, 1.0, 0.1128], ["Si", 0.3333, 0.3333, 0.1128], ["Si", 0.5, 0.6667, 0.1128], ["Si", 0.5, 0.1667, 0.1128], ["Si", 0.6667, 0.5, 0.1128], ["Si", 0.8333, 0.8333, 0.1128], ["Si", 0.6667, 1.0, 0.1128], ["Si", 0.8333, 0.3333, 0.1128], ["Si", 0.0, 0.6667, 0.1128], ["Si", 0.0, 0.1667, 0.1128], ["C", 0.1667, 0.6667, 0.1269], ["C", 0.3333, 0.0, 0.1269], ["C", 0.1667, 0.1667, 0.1269], ["C", 0.3333, 0.5, 0.1269], ["C", 0.5, 0.8333, 0.1269], ["C", 0.5, 0.3333, 0.1269], ["C", 0.6667, 0.6667, 0.1269], ["C", 0.8333, 0.0, 0.1269], ["C", 0.6667, 0.1667, 0.1269], ["C", 0.8333, 0.5, 0.1269], ["C", 0.0, 0.8333, 0.1269], ["C", 0.0, 0.3333, 0.1269], ["Si", 0.1667, 0.6667, 0.1692], ["Si", 0.3333, 0.0, 0.1692], ["Si", 0.1667, 0.1667, 0.1692], ["Si", 0.3333, 0.5, 0.1692], ["Si", 0.5, 0.8333, 0.1692], ["Si", 0.5, 0.3333, 0.1692], ["Si", 0.6667, 0.6667, 0.1692], ["Si", 0.8333, 0.0, 0.1692], ["Si", 0.6667, 0.1667, 0.1692], ["Si", 0.8333, 0.5, 0.1692], ["Si", 0.0, 0.8333, 0.1692], ["Si", 0.0, 0.3333, 0.1692], ["C", 1.0, 0.5, 0.1832], ["C", 0.1667, 0.8333, 0.1832], ["C", 0.0, 0.0, 0.1832], ["C", 0.1667, 0.3333, 0.1832], ["C", 0.3333, 0.6667, 0.1832], ["C", 0.3333, 0.1667, 0.1832], ["C", 0.5, 0.5, 0.1832], ["C", 0.6667, 0.8333, 0.1832], ["C", 0.5, 1.0, 0.1832], ["C", 0.6667, 0.3333, 0.1832], ["C", 0.8333, 0.6667, 0.1832], ["C", 0.8333, 0.1667, 0.1832], ["Si", 1.0, 0.5, 0.2256], ["Si", 0.1667, 0.8333, 0.2256], ["Si", 0.0, 0.0, 0.2256], ["Si", 0.1667, 0.3333, 0.2256], ["Si", 0.3333, 0.6667, 0.2256], ["Si", 0.3333, 0.1667, 0.2256], ["Si", 0.5, 0.5, 0.2256], ["Si", 0.6667, 0.8333, 0.2256], ["Si", 0.5, 1.0, 0.2256], ["Si", 0.6667, 0.3333, 0.2256], ["Si", 0.8333, 0.6667, 0.2256], ["Si", 0.8333, 0.1667, 0.2256], ["C", 0.1667, 0.6667, 0.2397], ["C", 0.3333, 0.0, 0.2397], ["C", 0.1667, 0.1667, 0.2397], ["C", 0.3333, 0.5, 0.2397], ["C", 0.5, 0.8333, 0.2397], ["C", 0.5, 0.3333, 0.2397], ["C", 0.6667, 0.6667, 0.2397], ["C", 0.8333, 0.0, 0.2397], ["C", 0.6667, 0.1667, 0.2397], ["C", 0.8333, 0.5, 0.2397], ["C", 0.0, 0.8333, 0.2397], ["C", 0.0, 0.3333, 0.2397], ["H", 0.1667, 0.6667, 0.2637], ["H", 0.3333, 0.0, 0.2637], ["H", 0.1667, 0.1667, 0.2637], ["H", 0.3333, 0.5, 0.2637], ["H", 0.5, 0.8333, 0.2637], ["H", 0.5, 0.3333, 0.2637], ["H", 0.6667, 0.6667, 0.2637], ["H", 0.8333, 0.0, 0.2637], ["H", 0.6667, 0.1667, 0.2637], ["H", 0.8333, 0.5, 0.2637], ["H", 0.0, 0.8333, 0.2637], ["H", 0.0, 0.3333, 0.2637], ["O", 0.4687, 0.4657, 0.8025], ["O", 0.6253, 0.3538, 0.6999], ["O", 0.4293, 0.9233, 0.7531], ["Al", 0.0392, 0.0629, 0.8321], ["Al", 0.18, 0.3346, 0.9248], ["Al", 0.199, 0.6928, 0.8811], ["O", 0.9469, 0.1876, 0.76], ["O", 0.614, 0.6339, 0.6975], ["Al", 0.3935, 0.7581, 0.7708], ["O", 0.0245, 0.5244, 0.6514], ["O", 0.1646, 0.0401, 0.8548], ["O", 0.1436, 0.1775, 0.8003], ["Al", 0.778, 0.1967, 0.7639], ["Al", 0.1123, 0.4086, 0.8407], ["O", 0.6794, 0.0996, 0.6945], ["O", 0.3329, 0.7056, 0.9624], ["O", 0.5946, 0.4762, 0.7495], ["Al", 0.9484, 0.7818, 0.7337], ["O", 0.4376, 0.7338, 0.8061], ["O", 0.3179, 0.1564, 0.9622], ["O", 0.1746, 0.8203, 0.8606], ["O", 0.1206, 0.1534, 0.9122], ["O", 0.4204, 0.0406, 0.7042], ["O", 0.8536, 0.6881, 0.9617], ["Al", 0.031, 0.7095, 0.676], ["O", 0.7306, 0.1662, 0.8037], ["O", 0.3551, 0.4769, 0.9096], ["Al", 0.4379, 0.0923, 0.7439], ["Al", 0.7445, 0.7305, 0.8736], ["Al", 0.1065, 0.2968, 0.7793], ["O", 0.6585, 0.3137, 0.649], ["O", 0.0029, 0.0058, 0.6509], ["O", 0.2, 0.1991, 0.6982], ["Al", 0.4058, 0.5998, 0.8788], ["O", 0.1713, 0.3449, 0.9627], ["O", 0.8395, 0.2039, 0.9641], ["Al", 0.1853, 0.5434, 0.6705], ["Al", 0.501, 0.6831, 0.6753], ["Al", 0.1496, 0.0215, 0.9364], ["O", 0.9549, 0.8999, 0.8102], ["O", 0.6605, 0.3181, 0.963], ["O", 0.843, 0.6468, 0.6545], ["Al", 0.4547, 0.595, 0.8221], ["Ta", 0.4945, 0.1778, 0.9335], ["Al", 0.9943, 0.6733, 0.9378], ["O", 0.3194, 0.0092, 0.9194], ["O", 0.7615, 0.3744, 0.8479], ["O", 0.6245, 0.215, 0.7487], ["O", 0.4692, 0.083, 0.8416], ["O", 0.013, 0.7153, 0.7627], ["O", 0.8702, 0.4067, 0.7579], ["O", 0.2099, 0.6133, 0.7582], ["O", 0.0744, 0.4158, 0.8018], ["Al", 0.343, 0.868, 0.6786], ["Ta", 0.6729, 0.1773, 0.8413], ["O", 0.8819, 0.6858, 0.8636], ["O", 0.8721, 0.5099, 0.916], ["Al", 0.021, 0.7883, 0.7989], ["O", 0.6631, 0.8481, 0.6531], ["O", 0.6839, 0.6758, 0.9116], ["O", 0.4719, 0.671, 0.747], ["O", 0.985, 0.6159, 0.8123], ["Al", 0.1749, 0.0602, 0.7772], ["Al", 0.5288, 0.5087, 0.9259], ["O", 0.8474, 0.1663, 0.6484], ["Al", 0.2976, 0.3258, 0.6712], ["Al", 0.4259, 0.3737, 0.7697], ["Al", 0.7206, 0.4101, 0.7361], ["Al", 0.7055, 0.5366, 0.6843], ["O", 0.3415, 0.2076, 0.65], ["O", 0.355, 0.1781, 0.7628], ["O", 0.033, 0.216, 0.851], ["O", 0.0442, 0.9855, 0.7489], ["O", 0.0004, 0.9855, 0.9627], ["O", 0.4732, 0.0006, 0.9619], ["Al", 0.0393, 0.8679, 0.8749], ["Al", 0.5655, 0.9645, 0.722], ["O", 0.7921, 0.7975, 0.7449], ["Ta", 0.845, 0.3397, 0.9341], ["O", 0.2997, 0.4989, 0.8474], ["O", 0.4747, 0.818, 0.6961], ["O", 0.5714, 0.6566, 0.8565], ["Al", 0.5784, 0.1831, 0.6788], ["O", 0.1772, 0.371, 0.6499], ["O", 0.1558, 0.8355, 0.964], ["O", 0.3475, 0.6731, 0.6491], ["O", 0.6834, 0.8245, 0.9641], ["O", 0.0375, 0.8546, 0.6984], ["O", 0.7059, 0.0055, 0.7481], ["O", 0.0109, 0.8513, 0.9156], ["O", 0.7588, 0.1058, 0.8685], ["Al", 0.0273, 0.55, 0.7763], ["O", 0.9819, 0.5068, 0.9633], ["O", 0.3005, 0.5114, 0.6963], ["O", 0.821, 0.9736, 0.9185], ["O", 0.1809, 0.6914, 0.6919], ["O", 0.1575, 0.7069, 0.9183], ["Al", 0.2795, 0.9813, 0.8387], ["O", 0.4801, 0.0069, 0.6513], ["Al", 0.623, 0.6511, 0.7375], ["Al", 0.2938, 0.5349, 0.7356], ["Al", 0.057, 0.0301, 0.689], ["O", 0.8443, 0.5934, 0.7135], ["O", 0.2661, 0.3819, 0.7564], ["Al", 0.7783, 0.0311, 0.6748], ["Ta", 0.9188, 0.1083, 0.8907], ["O", 0.1807, 0.8399, 0.6507], ["O", 0.3765, 0.7396, 0.885], ["O", 0.6663, 0.2028, 0.9141], ["O", 0.0645, 0.525, 0.8622], ["O", 0.2117, 0.9394, 0.8005], ["O", 0.5118, 0.5055, 0.9637], ["Al", 0.3052, 0.8348, 0.9425], ["Al", 0.8162, 0.8261, 0.9406], ["O", 0.8892, 0.0165, 0.7024], ["Al", 0.8746, 0.0014, 0.7431], ["Al", 0.9168, 0.5491, 0.8487], ["O", 0.8978, 0.9308, 0.8675], ["O", 0.9934, 0.3066, 0.9115], ["O", 0.4788, 0.5021, 0.6523], ["O", 0.5037, 0.3366, 0.9153]]}, "structure_after_r2scan": {"lattice_angstrom": [[9.228, 5.328, 0.0], [-9.228, 5.328, 0.0], [0.0, 0.0, 44.64]], "sites_fractional": [["Si", 0.0026, 0.5015, 0.6138], ["Si", 0.172, 0.8365, 0.6141], ["Si", 0.0005, 0.9995, 0.6151], ["Si", 0.1652, 0.3364, 0.6121], ["Si", 0.3353, 0.6679, 0.6118], ["Si", 0.3343, 0.1782, 0.6152], ["Si", 0.4985, 0.5035, 0.6134], ["Si", 0.6714, 0.8365, 0.6139], ["Si", 0.4987, 0.0022, 0.6142], ["Si", 0.6666, 0.3332, 0.6143], ["Si", 0.8362, 0.6612, 0.6163], ["Si", 0.8362, 0.1666, 0.6135], ["C", 0.1686, 0.6687, 0.5992], ["C", 0.3344, 0.0066, 0.6009], ["C", 0.1647, 0.1678, 0.6], ["C", 0.333, 0.5014, 0.5983], ["C", 0.5028, 0.8362, 0.6003], ["C", 0.5027, 0.3382, 0.5999], ["C", 0.6713, 0.6685, 0.6013], ["C", 0.8353, 0.9997, 0.5995], ["C", 0.6669, 0.1666, 0.6005], ["C", 0.8347, 0.4986, 0.6003], ["C", 0.001, 0.8314, 0.6016], ["C", 0.9993, 0.3353, 0.5993], ["Si", 0.1667, 0.6668, 0.5572], ["Si", 0.3333, 0.0016, 0.558], ["Si", 0.1661, 0.1665, 0.5577], ["Si", 0.3331, 0.5, 0.5568], ["Si", 0.5008, 0.8342, 0.5576], ["Si", 0.5003, 0.3341, 0.5577], ["Si", 0.6683, 0.6671, 0.5581], ["Si", 0.8336, 0.9996, 0.5575], ["Si", 0.6664, 0.1665, 0.5579], ["Si", 0.8335, 0.4997, 0.5578], ["Si", 0.9997, 0.8325, 0.5583], ["Si", 0.9996, 0.3338, 0.5573], ["C", 0.1667, 0.5, 0.5435], ["C", 0.3333, 0.8333, 0.5435], ["C", 0.1667, 1.0, 0.5435], ["C", 0.3333, 0.3333, 0.5435], ["C", 0.5, 0.6667, 0.5435], ["C", 0.5, 0.1667, 0.5435], ["C", 0.6667, 0.5, 0.5435], ["C", 0.8333, 0.8333, 0.5435], ["C", 0.6667, 1.0, 0.5435], ["C", 0.8333, 0.3333, 0.5435], ["C", 0.0, 0.6667, 0.5435], ["C", 0.0, 0.1667, 0.5435], ["Si", 0.1667, 0.5, 0.5011], ["Si", 0.3333, 0.8333, 0.5011], ["Si", 0.1667, 1.0, 0.5011], ["Si", 0.3333, 0.3333, 0.5011], ["Si", 0.5, 0.6667, 0.5011], ["Si", 0.5, 0.1667, 0.5011], ["Si", 0.6667, 0.5, 0.5011], ["Si", 0.8333, 0.8333, 0.5011], ["Si", 0.6667, 1.0, 0.5011], ["Si", 0.8333, 0.3333, 0.5011], ["Si", 0.0, 0.6667, 0.5011], ["Si", 0.0, 0.1667, 0.5011], ["C", 0.1667, 0.6667, 0.487], ["C", 0.3333, 0.0, 0.487], ["C", 0.1667, 0.1667, 0.487], ["C", 0.3333, 0.5, 0.487], ["C", 0.5, 0.8333, 0.487], ["C", 0.5, 0.3333, 0.487], ["C", 0.6667, 0.6667, 0.487], ["C", 0.8333, 0.0, 0.487], ["C", 0.6667, 0.1667, 0.487], ["C", 0.8333, 0.5, 0.487], ["C", 0.0, 0.8333, 0.487], ["C", 0.0, 0.3333, 0.487], ["Si", 0.1667, 0.6667, 0.4447], ["Si", 0.3333, 0.0, 0.4447], ["Si", 0.1667, 0.1667, 0.4447], ["Si", 0.3333, 0.5, 0.4447], ["Si", 0.5, 0.8333, 0.4447], ["Si", 0.5, 0.3333, 0.4447], ["Si", 0.6667, 0.6667, 0.4447], ["Si", 0.8333, 0.0, 0.4447], ["Si", 0.6667, 0.1667, 0.4447], ["Si", 0.8333, 0.5, 0.4447], ["Si", 0.0, 0.8333, 0.4447], ["Si", 0.0, 0.3333, 0.4447], ["C", 1.0, 0.5, 0.4307], ["C", 0.1667, 0.8333, 0.4307], ["C", 0.0, 0.0, 0.4307], ["C", 0.1667, 0.3333, 0.4307], ["C", 0.3333, 0.6667, 0.4307], ["C", 0.3333, 0.1667, 0.4307], ["C", 0.5, 0.5, 0.4307], ["C", 0.6667, 0.8333, 0.4307], ["C", 0.5, 1.0, 0.4307], ["C", 0.6667, 0.3333, 0.4307], ["C", 0.8333, 0.6667, 0.4307], ["C", 0.8333, 0.1667, 0.4307], ["Si", 1.0, 0.5, 0.3883], ["Si", 0.1667, 0.8333, 0.3883], ["Si", 0.0, 0.0, 0.3883], ["Si", 0.1667, 0.3333, 0.3883], ["Si", 0.3333, 0.6667, 0.3883], ["Si", 0.3333, 0.1667, 0.3883], ["Si", 0.5, 0.5, 0.3883], ["Si", 0.6667, 0.8333, 0.3883], ["Si", 0.5, 1.0, 0.3883], ["Si", 0.6667, 0.3333, 0.3883], ["Si", 0.8333, 0.6667, 0.3883], ["Si", 0.8333, 0.1667, 0.3883], ["C", 0.1667, 0.6667, 0.3741], ["C", 0.3333, 0.0, 0.3741], ["C", 0.1667, 0.1667, 0.3741], ["C", 0.3333, 0.5, 0.3741], ["C", 0.5, 0.8333, 0.3741], ["C", 0.5, 0.3333, 0.3741], ["C", 0.6667, 0.6667, 0.3741], ["C", 0.8333, 0.0, 0.3741], ["C", 0.6667, 0.1667, 0.3741], ["C", 0.8333, 0.5, 0.3741], ["C", 0.0, 0.8333, 0.3741], ["C", 0.0, 0.3333, 0.3741], ["H", 0.1667, 0.6667, 0.3502], ["H", 0.3333, 0.0, 0.3502], ["H", 0.1667, 0.1667, 0.3502], ["H", 0.3333, 0.5, 0.3502], ["H", 0.5, 0.8333, 0.3502], ["H", 0.5, 0.3333, 0.3502], ["H", 0.6667, 0.6667, 0.3502], ["H", 0.8333, 0.0, 0.3502], ["H", 0.6667, 0.1667, 0.3502], ["H", 0.8333, 0.5, 0.3502], ["H", 0.0, 0.8333, 0.3502], ["H", 0.0, 0.3333, 0.3502], ["Si", 0.9972, 0.4972, 0.0006], ["Si", 0.1617, 0.8305, 0.0017], ["Si", 0.9979, 0.9959, 0.9996], ["Si", 0.1669, 0.3338, 0.9989], ["Si", 0.3336, 0.6703, 0.9983], ["Si", 0.3278, 0.1622, 0.9997], ["Si", 0.5004, 0.4992, 0.9996], ["Si", 0.6673, 0.8288, 0.9997], ["Si", 0.4964, 0.9959, 0.9998], ["Si", 0.6629, 0.3275, 0.0004], ["Si", 0.8326, 0.6647, 0.9999], ["Si", 0.8336, 0.1676, 0.0006], ["C", 0.164, 0.6644, 0.0139], ["C", 0.3305, 0.9974, 0.0142], ["C", 0.1641, 0.165, 0.0132], ["C", 0.3334, 0.5016, 0.0127], ["C", 0.5013, 0.8328, 0.0135], ["C", 0.4965, 0.3289, 0.0132], ["C", 0.6668, 0.6631, 0.0145], ["C", 0.8334, 0.9998, 0.0133], ["C", 0.6636, 0.1626, 0.0141], ["C", 0.8295, 0.4965, 0.0136], ["C", 0.997, 0.8307, 0.0149], ["C", 0.001, 0.3335, 0.0142], ["Si", 0.1662, 0.6659, 0.0563], ["Si", 0.3329, 0.9996, 0.0565], ["Si", 0.1661, 0.1663, 0.056], ["Si", 0.3334, 0.5008, 0.0556], ["Si", 0.5004, 0.8332, 0.0559], ["Si", 0.4992, 0.3323, 0.056], ["Si", 0.6668, 0.6659, 0.0563], ["Si", 0.8335, 0.0001, 0.056], ["Si", 0.6657, 0.1653, 0.0564], ["Si", 0.8322, 0.4994, 0.0563], ["Si", 0.9991, 0.8328, 0.0567], ["Si", 0.0007, 0.3336, 0.0563], ["C", 0.1667, 0.5, 0.0704], ["C", 0.3333, 0.8333, 0.0704], ["C", 0.1667, 1.0, 0.0704], ["C", 0.3333, 0.3333, 0.0704], ["C", 0.5, 0.6667, 0.0704], ["C", 0.5, 0.1667, 0.0704], ["C", 0.6667, 0.5, 0.0704], ["C", 0.8333, 0.8333, 0.0704], ["C", 0.6667, 1.0, 0.0704], ["C", 0.8333, 0.3333, 0.0704], ["C", 0.0, 0.6667, 0.0704], ["C", 0.0, 0.1667, 0.0704], ["Si", 0.1667, 0.5, 0.1128], ["Si", 0.3333, 0.8333, 0.1128], ["Si", 0.1667, 1.0, 0.1128], ["Si", 0.3333, 0.3333, 0.1128], ["Si", 0.5, 0.6667, 0.1128], ["Si", 0.5, 0.1667, 0.1128], ["Si", 0.6667, 0.5, 0.1128], ["Si", 0.8333, 0.8333, 0.1128], ["Si", 0.6667, 1.0, 0.1128], ["Si", 0.8333, 0.3333, 0.1128], ["Si", 0.0, 0.6667, 0.1128], ["Si", 0.0, 0.1667, 0.1128], ["C", 0.1667, 0.6667, 0.1269], ["C", 0.3333, 0.0, 0.1269], ["C", 0.1667, 0.1667, 0.1269], ["C", 0.3333, 0.5, 0.1269], ["C", 0.5, 0.8333, 0.1269], ["C", 0.5, 0.3333, 0.1269], ["C", 0.6667, 0.6667, 0.1269], ["C", 0.8333, 0.0, 0.1269], ["C", 0.6667, 0.1667, 0.1269], ["C", 0.8333, 0.5, 0.1269], ["C", 0.0, 0.8333, 0.1269], ["C", 0.0, 0.3333, 0.1269], ["Si", 0.1667, 0.6667, 0.1692], ["Si", 0.3333, 0.0, 0.1692], ["Si", 0.1667, 0.1667, 0.1692], ["Si", 0.3333, 0.5, 0.1692], ["Si", 0.5, 0.8333, 0.1692], ["Si", 0.5, 0.3333, 0.1692], ["Si", 0.6667, 0.6667, 0.1692], ["Si", 0.8333, 0.0, 0.1692], ["Si", 0.6667, 0.1667, 0.1692], ["Si", 0.8333, 0.5, 0.1692], ["Si", 0.0, 0.8333, 0.1692], ["Si", 0.0, 0.3333, 0.1692], ["C", 1.0, 0.5, 0.1832], ["C", 0.1667, 0.8333, 0.1832], ["C", 0.0, 0.0, 0.1832], ["C", 0.1667, 0.3333, 0.1832], ["C", 0.3333, 0.6667, 0.1832], ["C", 0.3333, 0.1667, 0.1832], ["C", 0.5, 0.5, 0.1832], ["C", 0.6667, 0.8333, 0.1832], ["C", 0.5, 1.0, 0.1832], ["C", 0.6667, 0.3333, 0.1832], ["C", 0.8333, 0.6667, 0.1832], ["C", 0.8333, 0.1667, 0.1832], ["Si", 1.0, 0.5, 0.2256], ["Si", 0.1667, 0.8333, 0.2256], ["Si", 0.0, 0.0, 0.2256], ["Si", 0.1667, 0.3333, 0.2256], ["Si", 0.3333, 0.6667, 0.2256], ["Si", 0.3333, 0.1667, 0.2256], ["Si", 0.5, 0.5, 0.2256], ["Si", 0.6667, 0.8333, 0.2256], ["Si", 0.5, 1.0, 0.2256], ["Si", 0.6667, 0.3333, 0.2256], ["Si", 0.8333, 0.6667, 0.2256], ["Si", 0.8333, 0.1667, 0.2256], ["C", 0.1667, 0.6667, 0.2397], ["C", 0.3333, 0.0, 0.2397], ["C", 0.1667, 0.1667, 0.2397], ["C", 0.3333, 0.5, 0.2397], ["C", 0.5, 0.8333, 0.2397], ["C", 0.5, 0.3333, 0.2397], ["C", 0.6667, 0.6667, 0.2397], ["C", 0.8333, 0.0, 0.2397], ["C", 0.6667, 0.1667, 0.2397], ["C", 0.8333, 0.5, 0.2397], ["C", 0.0, 0.8333, 0.2397], ["C", 0.0, 0.3333, 0.2397], ["H", 0.1667, 0.6667, 0.2637], ["H", 0.3333, 0.0, 0.2637], ["H", 0.1667, 0.1667, 0.2637], ["H", 0.3333, 0.5, 0.2637], ["H", 0.5, 0.8333, 0.2637], ["H", 0.5, 0.3333, 0.2637], ["H", 0.6667, 0.6667, 0.2637], ["H", 0.8333, 0.0, 0.2637], ["H", 0.6667, 0.1667, 0.2637], ["H", 0.8333, 0.5, 0.2637], ["H", 0.0, 0.8333, 0.2637], ["H", 0.0, 0.3333, 0.2637], ["O", 0.4564, 0.4077, 0.8043], ["O", 0.6168, 0.305, 0.7023], ["O", 0.4216, 0.8758, 0.7532], ["Al", 0.0232, 0.0198, 0.8325], ["Al", 0.1725, 0.3127, 0.9253], ["Al", 0.1908, 0.6616, 0.882], ["O", 0.9367, 0.1432, 0.7608], ["O", 0.614, 0.5881, 0.6966], ["Al", 0.3871, 0.7104, 0.77], ["O", 0.0231, 0.5163, 0.6512], ["O", 0.1535, 0.0042, 0.855], ["O", 0.1305, 0.1314, 0.8007], ["Al", 0.7685, 0.1517, 0.7652], ["Al", 0.1028, 0.3729, 0.8411], ["O", 0.6815, 0.0694, 0.6954], ["O", 0.3325, 0.6988, 0.9628], ["O", 0.5853, 0.4309, 0.7504], ["Al", 0.936, 0.7329, 0.7334], ["O", 0.4328, 0.6809, 0.8046], ["O", 0.3167, 0.146, 0.9622], ["O", 0.1632, 0.7853, 0.8611], ["O", 0.1159, 0.1328, 0.9126], ["O", 0.4207, 0.9976, 0.7049], ["O", 0.8507, 0.6762, 0.9621], ["Al", 0.0335, 0.685, 0.6741], ["O", 0.7235, 0.1246, 0.805], ["O", 0.3468, 0.4534, 0.91], ["Al", 0.429, 0.0445, 0.7449], ["Al", 0.7362, 0.6998, 0.8733], ["Al", 0.0956, 0.2527, 0.7803], ["O", 0.6628, 0.3287, 0.6513], ["O", 0.9916, 0.9935, 0.6513], ["O", 0.1766, 0.1541, 0.6996], ["Al", 0.3966, 0.5662, 0.8776], ["O", 0.1668, 0.3337, 0.9628], ["O", 0.8386, 0.1933, 0.9645], ["Al", 0.183, 0.5235, 0.6705], ["Al", 0.5387, 0.6749, 0.6734], ["Al", 0.1453, 0.0019, 0.9371], ["O", 0.9398, 0.8538, 0.8115], ["O", 0.6587, 0.3078, 0.9629], ["O", 0.845, 0.6335, 0.6537], ["Al", 0.4459, 0.5435, 0.822], ["Ta", 0.4918, 0.1639, 0.9337], ["Al", 0.9917, 0.6582, 0.9381], ["O", 0.3177, 0.993, 0.9197], ["O", 0.7524, 0.3398, 0.8483], ["O", 0.6148, 0.1676, 0.7504], ["O", 0.4579, 0.047, 0.8422], ["O", 0.0025, 0.6715, 0.763], ["O", 0.8603, 0.3623, 0.759], ["O", 0.1994, 0.5675, 0.7586], ["O", 0.0647, 0.3745, 0.8023], ["Al", 0.3469, 0.8318, 0.6772], ["Ta", 0.662, 0.1425, 0.8419], ["O", 0.8729, 0.6529, 0.8644], ["O", 0.8721, 0.4956, 0.9158], ["Al", 0.0087, 0.7463, 0.7991], ["O", 0.6743, 0.8392, 0.652], ["O", 0.6786, 0.6563, 0.9118], ["O", 0.4591, 0.6193, 0.7453], ["O", 0.9744, 0.575, 0.8129], ["Al", 0.1644, 0.0172, 0.7772], ["Al", 0.5221, 0.4922, 0.9263], ["O", 0.8441, 0.1583, 0.6492], ["Al", 0.2566, 0.2915, 0.6745], ["Al", 0.4166, 0.3264, 0.7703], ["Al", 0.7124, 0.3657, 0.7373], ["Al", 0.7039, 0.4822, 0.6817], ["O", 0.3353, 0.2131, 0.6506], ["O", 0.3449, 0.1317, 0.7629], ["O", 0.0223, 0.1794, 0.8507], ["O", 0.031, 0.9387, 0.7497], ["O", 0.9987, 0.9743, 0.9629], ["O", 0.473, 0.9935, 0.9625], ["Al", 0.0299, 0.8356, 0.8753], ["Al", 0.5634, 0.9276, 0.7219], ["O", 0.7804, 0.7498, 0.7446], ["Ta", 0.8411, 0.3248, 0.9343], ["O", 0.2898, 0.4569, 0.8473], ["O", 0.4834, 0.7834, 0.6952], ["O", 0.5622, 0.6156, 0.8564], ["Al", 0.5775, 0.1486, 0.6804], ["O", 0.1681, 0.3568, 0.649], ["O", 0.1544, 0.8286, 0.9639], ["O", 0.338, 0.6682, 0.6493], ["O", 0.6808, 0.8148, 0.9644], ["O", 0.0235, 0.8148, 0.6983], ["O", 0.6961, 0.9599, 0.7491], ["O", 0.0068, 0.8298, 0.916], ["O", 0.7499, 0.0769, 0.8698], ["Al", 0.0179, 0.5078, 0.7769], ["O", 0.9795, 0.4972, 0.9634], ["O", 0.2614, 0.4511, 0.6974], ["O", 0.8167, 0.9513, 0.9186], ["O", 0.1816, 0.6695, 0.6923], ["O", 0.157, 0.6909, 0.9189], ["Al", 0.2684, 0.9453, 0.839], ["O", 0.4856, 0.9979, 0.6516], ["Al", 0.613, 0.6017, 0.7362], ["Al", 0.2778, 0.4841, 0.7361], ["Al", 0.0396, 0.9863, 0.6895], ["O", 0.8357, 0.5455, 0.7132], ["O", 0.2562, 0.3355, 0.7576], ["Al", 0.7886, 0.0157, 0.6742], ["Ta", 0.9143, 0.0847, 0.8908], ["O", 0.1823, 0.8271, 0.6509], ["O", 0.3674, 0.706, 0.8829], ["O", 0.6635, 0.1868, 0.9145], ["O", 0.057, 0.4914, 0.8629], ["O", 0.1992, 0.8979, 0.8011], ["O", 0.5093, 0.4964, 0.9639], ["Al", 0.3027, 0.8248, 0.9428], ["Al", 0.808, 0.8061, 0.9411], ["O", 0.8756, 0.9751, 0.7032], ["Al", 0.8633, 0.955, 0.744], ["Al", 0.9071, 0.5146, 0.8496], ["O", 0.8869, 0.8988, 0.8678], ["O", 0.9858, 0.2834, 0.9116], ["O", 0.488, 0.5213, 0.6493], ["O", 0.5016, 0.3229, 0.9156]]}, "definitions": "The barrier for holes is the channel's valence edge less the insulator's, and that for electrons is the insulator's conduction edge less the channel's. By our own rule, the glass's valence edge passes over one filled level for every 20 anions, which in oxides usually puts it 0.2 to 0.7 eV under the highest, and with nitrogen can put it further. Its conduction edge passes over up to as many empty levels that are spread over fewer than ten atoms.", "run_times": ["r²SCAN and HSE06 on the channel's crystal (8 atoms): 8 s on 16 vCPUs (Intel Xeon).", "melt, quench and vibrations of the glass with PET-MAD, 6 runs (120 atoms): 1,662 to 2,682 s each on 4 vCPUs (AMD EPYC).", "r²SCAN relaxation of the glass in the DFT code, 6 runs (120 atoms): 97 to 299 s each on 16 vCPUs (AMD EPYC, Intel Xeon).", "levels of the glass in the DFT code, once with HSE06 and twice with dielectric-dependent PBE0, 6 runs (120 atoms): 149 to 371 s each on 16 vCPUs (AMD EPYC, Intel Xeon).", "melt and quench of the insulator on the channel with PET-MAD, 10 runs (289 atoms): 625 to 1,471 s each on 16 vCPUs (AMD EPYC, Intel Xeon).", "r²SCAN relaxation of the stack in the DFT code, 10 runs (385 atoms): 147 to 243 s each on 16 vCPUs (AMD EPYC)."]}